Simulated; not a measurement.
{"defect": "a vacancy of O", "passivant": "F", "place": "3.1 Å into the amorphous La₂O₃ from interface 1, amorphous La₂O₃ under amorphous SiO₂", "stack": "amorphous La₂O₃ on amorphous SiO₂", "series": ["the passivants of one O vacancy (at O126, a vacancy of O) in a stack of amorphous La₂O₃ on amorphous SiO₂, by the passivant", "F at the O vacancy of amorphous La₂O₃ in a stack of amorphous La₂O₃ on amorphous SiO₂, by its depth at interface 1, amorphous La₂O₃ under amorphous SiO₂"], "model": "The clean cell has 195 atoms and is 11.0 × 11.0 Å in the plane. It repeats 13 Å of amorphous La₂O₃ and 13 Å of amorphous SiO₂, with no vacuum. The periodic stack has 13 Å of amorphous La₂O₃ and 13 Å of amorphous SiO₂, with two abrupt interfaces and no hydrogen. Both glasses were melted and quenched together, with walls to keep their cations from mixing, on the learned potential NEP89, and then annealed on the learned potential PET-MAD, while a restraint kept the layers from polarising along the normal. This one was chosen from 8 that r²SCAN relaxed, by their energies, gaps, built-in fields and odd coordinations. r²SCAN aged it by keeping whichever of 280 local disturbances lowered it, and relaxed its atoms and its period at a fixed area. It is one model of many possible local structures.", "method": "Plane-wave PAW DFT in our DFT code, with waves that fade out about a cutoff of 510 eV and end at 561, the one k-point (¼, ¼, ¼) and 0.01 eV of Gaussian smearing. The meta-GGA r²SCAN and the screened hybrid HSE06 each relaxed all the atoms, at a fixed lattice. The learned potential PET-MAD, which knows no charge, relaxed 40 starts of the bare defect and 44 with the passivant, and proposed their forms. Rough neutral single points, and then the relaxed states' orbitals, suggested which charges could be stable with the Fermi level between about -0.2 and 5.0 eV on HSE06's scale below. No charge past ±4 was tried, nor past ±2 in a cell that differs from the clean one only by an O atom or an added H. r²SCAN relaxed the likeliest forms, and any that were built by rule, with the charge +2, +1, 0, −1 or −2 when bare and +3, +2, +1, 0 or −1 with the passivant. In each charge that the bare defect or the passivated one held, it also relaxed any new form among the lowest two that another learned potential found from those forms and 32 or more distortions. For the bare and the passivated defect that search had two rounds, whose starts and forms are counted together, repeats included. The second had more and other distortions, and handed up to twice as many forms to r²SCAN. HSE06 relaxed the lowest of them, and further starts. Each charge's lowest state was then solved again with a free spin and a search for lower electronic states. A charge counts only if it stays at the defect, and its periodic images are removed by this study's own solution of Komsa and Pasquarello's model for layered dielectrics. The single points are only of the charges that HSE06 holds. So small a cell can't show a shallow level. A layer's band edges are calculated apart, in the same functional on a k-mesh, and lined up by the potential at its inner atoms. They are the bulk material's, and lack a thin layer's confinement, though a monolayer's are those of the lone sheet. A crystal's have r²SCAN's shift from spin–orbit coupling, which nothing else has, and a glass's lie in the tails of its bands. No energy has vibrations or temperature.", "known_errors": "Against 10 measured activation energies of H₂'s reaction with dangling bonds and of the H's loss, with zero-point terms, HSE06 was 0.35 eV off on average (16% of their size). That missed our marks, but beat predicting no change between like cases. The others' mean misses were: HISS 0.36 eV (17%), r²SCAN 0.39 eV (18%). At the Si and Ge of a channel, its barriers counted from H₂ in the gas were on average 0.33 eV too low (21%), and its energies to free an H atom 0.48 eV too high (18%). Some of the measured barriers count from H₂ dissolved in the oxide, which could move that first error by 0.1 eV (6%) either way. Those are all in Si, SiGe, SiC or SiO₂, and no other material's, passivant's or step's energy was checked. r²SCAN's anharmonic X–H stretches were on average 2.6% from 12 measured ones, some of them on free surfaces. That failed our check, as it did no better between like cases than predicting no change. Against 10 measured levels of dangling bonds at Si and SiC under SiO₂, HSE06 was 0.58 eV off on average (28% of the gap). That failed our check, as it did no better between like cases than predicting no change. On Si its +1/0 levels were on average 0.31 eV too low (28%), and its 0/−1 levels 0.13 eV too high (12%). On SiC those of a C adatom over a second-layer C, which may not be the measured centre, were 2.01 eV too high (62%). Against 46 measured levels of main-group defects in bulk crystals, placed in the middle of such stacks' channels, HSE06 gave a value for 43, and was 0.13 eV off on average (7% of the gap). That missed our marks, but beat predicting no change between like cases. Against 24 measured levels of transition metals placed likewise, HSE06 was 0.18 eV off on average (13% of the gap). That passed our check. Against 9 measured levels in insulators, which are less surely assigned, HSE06 gave a value for 7, and was 0.54 eV off on average (8% of the insulator's calculated gap), mostly too low. That missed our marks, but beat predicting no change between like cases. Against 36 measured valence offsets at insulators, HSE06 was 0.73 eV off on average (36% of their size), mostly too low. That missed our marks, but beat predicting no change between like cases. HSE06's isotropic hyperfine couplings were a median of 22% from 9 measured ones. That missed our marks, but beat predicting no change between like cases. A 4×4 k-mesh moved r²SCAN's formation energies of seven defects by up to 0.03 eV (about 1%) in a stack on Si that is 12 Å wide, and a Si vacancy's by 0.18 eV (about 5%) in one of 11 Å. The search for forms had one round unless the method says two, and it can miss a lower one, above all in a glass. After one round, a harder search put some charge over 0.1 eV lower in r²SCAN in 18 of 70 random defects, by 0.55 eV on average (19% of those formation energies) and up to 1.3. After two, a third round did so in 8 of 50 others, by 0.47 eV on average (23% of those formation energies) and up to 1.0. A state with fewer than two unpaired electrons had our DFT code's light search for lower electronic states, and its standard one lowered none of 180 such states. In 139 defects, VASP's r²SCAN levels on the same structures differed by 0.02 eV on average (0.8% of the first layer's HSE06 gap). In 73 cases drawn at random, a wider search from another seed found a passivated form over 0.1 eV lower in r²SCAN for 21, by up to 3.44 eV (74% of its binding energy). In 69 cases, VASP's r²SCAN binding energy on the same structures differed by 0.03 eV on average (0.5%).", "notes": ["The lone interstitial: In HSE06's charge −1 it brings the new bonds La1–F196, La7–F196, La12–F196, La15–F196, La17–O85, La20–O85, La28–O146, La31–O146 and La34–O62. Charge +1 is lower in part of the gap, with holes in a new bond between two of the stack's anions beside the F. In HSE06's charge −1 the stack has rebonded well beyond the defect, and an atom over 5 Å away has moved by over 1 Å. Its energy and levels include that rearrangement.", "Bare: No vacancy was annealed. An ionic glass can close up around an ionised one, so charge +2 may reach lower forms, which would raise its levels. In two bulk cells of amorphous IGZO, anneals gained 0.5 to 0.9 eV, though much of that may have been the glass's own ageing.", "Bare: A level within about 1 eV of an edge of amorphous La₂O₃ may be that of a carrier which the glass traps by itself, beside the defect.", "Bare: At a level outside the gap of amorphous La₂O₃, one of the two charges would in time give its carrier to those bands. It stays at the defect here, since this thin cell's gap is wider or its own atoms hold it.", "Bare: In TASK charge 0 and −1 has another spin than in HSE06.", "With the passivant: In HSE06 the search found a lower electronic state for charge −1, whose energy is given without a relaxation of its own.", "With the passivant: In r²SCAN the search found a lower electronic state for charge −1, whose energy is given without a relaxation of its own.", "With the passivant: A level within about 1 eV of an edge of amorphous La₂O₃ may be that of a carrier which the glass traps by itself, beside the defect.", "The interstitial F that some binding energies count from isn't at the named place in every charge. In HSE06 its charge −1 lies 2.4 Å into the amorphous La₂O₃.", "Bare: In a separate study, in a cell of twice the area, charge −1 didn't stay at the defect or gave no result, so it may be bound only by the small cell."], "conventions": "Edges, levels and orbitals count from each functional's own valence edge of amorphous La₂O₃, where that layer comes nearest to the bare defect, though a lone interstitial inside that layer counts from the edge at its own place. A built-in field makes that edge vary with depth, which moves any energy that changes the charge. A binding energy is what it takes to remove the passivant, and a reaction energy is negative where passivation gives energy off. An energy at an edge or at mid-gap has the Fermi level there in amorphous La₂O₃, and each defect in its lowest held charge. Atoms keep their numbers in the clean stack, added ones follow those, and z runs across the layers. Each near atom is at its periodic image nearest the defect, so a bond may cross the cell's edge. An IAO charge is an atom's charge in our DFT code's intrinsic atomic orbitals.", "band_edges_eV": {"HSE06": {"amorphous La₂O₃": {"valence": 0.0, "conduction": 4.72}, "amorphous SiO₂": {"valence": -2.11, "conduction": 5.37}}, "HISS": {"amorphous La₂O₃": {"valence": 0.0, "conduction": 5.35}, "amorphous SiO₂": {"valence": -2.38, "conduction": 6.16}}, "TASK": {"amorphous La₂O₃": {"valence": 0.0, "conduction": 4.85}, "amorphous SiO₂": {"valence": -2.17, "conduction": 6.33}}, "r²SCAN": {"amorphous La₂O₃": {"valence": 0.0, "conduction": 3.73}, "amorphous SiO₂": {"valence": -1.89, "conduction": 4.47}}}, "binding_energy_eV": {"against a free F atom": {"with both in charge +1": {"HSE06": 6.98, "HISS": 7.16, "r²SCAN": 7.21}, "with both in charge 0": {"HSE06": 6.98, "HISS": 7.16, "r²SCAN": 7.2}, "with both in charge −1": {"HSE06": 6.95, "HISS": 7.14, "r²SCAN": 7.2}, "at the valence edge": {"HSE06": 3.17, "HISS": 2.87, "r²SCAN": 4.15}, "at mid-gap": {"HSE06": 5.53, "HISS": 5.55, "r²SCAN": 6.01}, "at the conduction edge": {"HSE06": 6.95, "HISS": 7.14, "r²SCAN": 7.2}}, "against interstitial F, as found at one place 5.2 Å into the amorphous La₂O₃": {"at the conduction edge, with that as the fluoride ion": {"HSE06": -0.38, "r²SCAN": -0.19}, "at the valence edge, with that in its lowest charge, which in HSE06 is +1": {"HSE06": -1.81, "r²SCAN": -0.27}}}, "reaction_energy_at_mid-gap_eV": {"exchanging atoms with F₂ molecules": {"HSE06": -4.75, "HISS": -4.9, "r²SCAN": -5.16}, "from HF, giving off 1/2 H₂": {"HSE06": -1.85, "HISS": -1.86, "r²SCAN": -2.34}}, "effect on the gap of amorphous La₂O₃": {"bare, it has a deep level in the gap; with the passivant, it has a deep level in the gap": ["HSE06", "HISS", "TASK", "r²SCAN"]}, "lowest_held_charges_as_the_Fermi_level_rises_through_that_gap": {"bare": {"HSE06": ["+2", "+1", "0", "−1"], "HISS": ["+2", "+1", "0", "−1"], "TASK": ["+2", "+1", "0", "−1", "−2"], "r²SCAN": ["+2", "+1", "0", "−1"]}, "passivated": {"HSE06": ["+1", "0", "−1"], "HISS": ["+1", "0", "−1"], "TASK": ["+1", "0", "−1"], "r²SCAN": ["+1", "0", "−1"]}}, "charge_transition_levels_eV": {"bare": {"+2/+1": {"HSE06": 3.81, "HISS": 4.29, "TASK": 3.49, "r²SCAN": 3.06}, "+1/0": {"HSE06": 4.14, "HISS": 4.65, "TASK": 3.8, "r²SCAN": 3.36}, "0/−1": {"HSE06": 4.39, "HISS": 4.96, "TASK": 4.08, "r²SCAN": 3.62}, "−1/−2": {"HSE06": 4.78, "HISS": 5.4, "TASK": 4.77}}, "passivated": {"+1/0": {"HSE06": 4.14, "HISS": 4.65, "TASK": 3.86, "r²SCAN": 3.36}, "0/−1": {"HSE06": 4.42, "HISS": 4.98, "TASK": 4.14, "r²SCAN": 3.62}}}, "agreement_of_the_functionals": {"spread_of_the_binding_energy_at_mid-gap": "0.48 eV, or 9% of HSE06's binding energy", "all_give_the_reaction_with_the_elements_one_sign": true}, "bare_at_mid-gap_in_HSE06": [{"charge": "+2", "net_spin_moment_mu_B": 0, "atoms": [{"atom": "La1", "bonds_angstrom": {"O70": 2.239, "O167": 2.281, "O64": 2.365, "O157": 2.429, "O84": 2.534}, "iao_charge": 1.14, "iao_charge_in_the_clean_stack": 1.08}, {"atom": "La31", "bonds_angstrom": {"O142": 2.296, "O85": 2.346, "O158": 2.491, "O70": 2.501, "O45": 2.794}, "iao_charge": 1.22, "iao_charge_in_the_clean_stack": 1.21}, {"atom": "La20", "bonds_angstrom": {"O178": 2.345, "O89": 2.391, "O146": 2.395, "O88": 2.477, "O73": 2.588, "O158": 2.781}, "iao_charge": 1.17, "iao_charge_in_the_clean_stack": 1.21}, {"atom": "La34", "bonds_angstrom": {"O89": 2.291, "O190": 2.362, "O62": 2.451, "O63": 2.477, "O45": 2.611, "O64": 2.825}, "iao_charge": 1.18, "iao_charge_in_the_clean_stack": 1.2}, {"atom": "La19", "bonds_angstrom": {"O74": 2.369, "O153": 2.407, "O184": 2.413, "O48": 2.439, "O131": 2.635, "O168": 2.654}, "iao_charge": 1.18, "iao_charge_in_the_clean_stack": 1.16}, {"atom": "O177", "bonds_angstrom": {"La7": 2.167, "La4": 2.353, "La28": 2.535}, "bond_angles_degrees": [92.0, 118.5, 138.6], "iao_charge": -0.69, "iao_charge_in_the_clean_stack": -0.7}], "distances_across_the_defect_angstrom": {"La1–La31": 4.1, "La1–La34": 4.2, "La20–La34": 4.38, "La31–La34": 4.41, "La31–La20": 4.44, "La1–La20": 5.17}, "new_bonds_angstrom": {"La19–O168": 2.65, "La20–O73": 2.59, "La34–O62": 2.45}, "broken_bonds_angstrom": {"La19–O177": 3.22}, "largest_move_of_a_host_atom_angstrom": {"within 5 Å": 0.54, "beyond": 0.46}, "localised_orbitals": [{"eV": 4.53, "spin": "both", "filling": 0.0, "share_on_the_near_atoms": 0.78, "largest_shares": {"La1": 0.21, "La31": 0.07, "O88": 0.07, "O89": 0.07}}], "included_correction_for_periodic_images_eV": -0.03}], "passivated_in_HSE06": [{"charge": "+1", "net_spin_moment_mu_B": 0, "atoms": [{"atom": "F196", "bonds_angstrom": {"La1": 2.338, "La31": 2.587, "La20": 2.733}, "bond_angles_degrees": [103.2, 105.4, 151.3], "iao_charge": -0.5}], "new_bonds_angstrom": {"La1–F196": 2.34, "La19–O168": 2.73, "La20–O73": 2.81, "La20–F196": 2.73, "La31–F196": 2.59, "La34–O62": 2.51}, "largest_move_of_a_host_atom_angstrom": {"within 5 Å": 0.37, "beyond": 0.45}, "included_correction_for_periodic_images_eV": -0.01, "near_atoms_angstrom": {"F196": [0.07, 0.01, 0.01], "La1": [0.95, -0.27, 2.15], "La31": [-0.58, -2.4, -0.68], "La20": [-0.54, 1.57, -2.15], "O89": [-2.43, 0.74, -1.0], "O70": [0.66, -2.47, 1.47], "O158": [-0.15, -0.95, -2.8], "O88": [1.96, 1.23, -2.06], "O64": [-0.66, 1.39, 2.71], "O45": [-2.22, -1.8, 1.4], "La34": [-2.91, 0.7, 1.2], "O167": [3.01, 0.72, 1.78], "La12": [3.84, 0.76, -0.48], "O134": [3.41, -1.19, -1.78], "La18": [2.0, -0.6, -3.54], "O146": [-0.4, 3.91, -1.38], "O190": [-2.92, 3.08, 1.21]}}, {"charge": "0", "net_spin_moment_mu_B": 1, "atoms": [{"atom": "F196", "bonds_angstrom": {"La1": 2.343, "La31": 2.565, "La20": 2.72}, "bond_angles_degrees": [102.8, 105.9, 150.5], "iao_charge": -0.49}], "new_bonds_angstrom": {"La1–F196": 2.34, "La20–O73": 2.79, "La20–F196": 2.72, "La31–F196": 2.56, "La34–O62": 2.45}, "largest_move_of_a_host_atom_angstrom": {"within 5 Å": 0.44, "beyond": 0.55}, "hirshfeld_spins": {"La7": 0.2, "La12": 0.14, "La1": 0.13, "La15": 0.13}, "hyperfine_couplings_MHz": [{"atom": "La7", "isotope": "La-139", "isotropic": 154.8, "principal_values": [138.3, 139.0, 187.1]}, {"atom": "La1", "isotope": "La-139", "isotropic": 85.7, "principal_values": [77.4, 79.7, 100.1]}, {"atom": "La12", "isotope": "La-139", "isotropic": 77.9, "principal_values": [66.7, 69.7, 97.1]}, {"atom": "La15", "isotope": "La-139", "isotropic": 69.6, "principal_values": [63.1, 64.5, 81.2]}], "localised_orbitals": [{"eV": 3.44, "spin": "up", "filling": 1.0, "share_on_the_near_atoms": 0.41, "largest_shares": {"La7": 0.15, "La12": 0.09, "O167": 0.08, "La28": 0.07}}], "included_correction_for_periodic_images_eV": 0.0}, {"charge": "−1", "net_spin_moment_mu_B": 0, "atoms": [{"atom": "F196", "bonds_angstrom": {"La1": 2.363, "La31": 2.6, "La20": 2.684, "La34": 2.92}, "bond_angles_degrees": [92.4, 99.2, 101.4, 102.9, 104.3, 148.8], "iao_charge": -0.49}, {"atom": "La16", "bonds_angstrom": {"O76": 2.301, "O195": 2.357, "O55": 2.431, "O137": 2.464, "O47": 2.468}, "iao_charge": 1.1, "iao_charge_in_the_clean_stack": 1.1}, {"atom": "O87", "bonds_angstrom": {"La35": 2.266, "La10": 2.297, "La32": 2.309}, "bond_angles_degrees": [108.7, 119.5, 128.8], "iao_charge": -0.68, "iao_charge_in_the_clean_stack": -0.69}, {"atom": "La24", "bonds_angstrom": {"O48": 2.333, "O131": 2.376, "O45": 2.391, "O142": 2.456, "O187": 2.66, "O181": 2.955}, "iao_charge": 1.15, "iao_charge_in_the_clean_stack": 1.19}, {"atom": "O62", "bonds_angstrom": {"La15": 2.369, "La34": 2.438, "La12": 2.45}, "bond_angles_degrees": [97.8, 108.8, 138.3], "iao_charge": -0.77, "iao_charge_in_the_clean_stack": -0.8}], "new_bonds_angstrom": {"La1–F196": 2.36, "La3–O134": 2.96, "La19–O168": 2.88, "La20–F196": 2.68, "La31–F196": 2.6, "La34–O62": 2.44, "La34–F196": 2.92}, "broken_bonds_angstrom": {"La16–O87": 3.42, "La24–O62": 3.23}, "largest_move_of_a_host_atom_angstrom": {"within 5 Å": 0.92, "beyond": 0.32}, "hirshfeld_spins": {"La7": 0.12, "La15": 0.11, "La31": -0.1, "La18": -0.07}, "localised_orbitals": [{"eV": 3.7, "spin": "up", "filling": 1.0, "share_on_the_near_atoms": 0.31, "largest_shares": {"La7": 0.16, "La12": 0.11, "La28": 0.1, "La15": 0.09}}, {"eV": 3.83, "spin": "down", "filling": 1.0, "share_on_the_near_atoms": 0.55, "largest_shares": {"La28": 0.17, "La12": 0.12, "La1": 0.09, "La31": 0.08}}], "included_correction_for_periodic_images_eV": -0.02}], "charges_tried_and_not_held_with_the_passivant": {"r²SCAN": {"+3": "a hole lay in the stack's own filled states, wholly or in part", "+2": "a hole lay in the stack's own filled states, wholly or in part"}}, "run_times": ["r²SCAN relaxation in our DFT code, 26 runs (194 to 195 atoms): 94 to 1,152 s each on 16 vCPUs (AMD EPYC, AMD EPYC 9755, Intel Xeon).", "search of the defect's forms with the learned potential PET-MAD, 6 runs (194 to 196 atoms): 127 to 308 s each on 16 vCPUs (AMD EPYC, Intel Xeon).", "r²SCAN single point with a search for lower states in our DFT code, 6 runs (194 to 195 atoms): 114 to 1,136 s each on 16 vCPUs (AMD EPYC, Intel Xeon).", "r²SCAN rough single points on the proposed forms in our DFT code, 14 runs (194 to 196 atoms): 47 to 238 s each on 16 vCPUs (AMD EPYC, AMD EPYC 9755, Intel Xeon, Intel Xeon 6975P-C, Intel Xeon Platinum 8488C).", "relaxations with a learned potential, and not DFT, 19 runs (194 to 196 atoms): 5 to 21 s each on one shared H100.", "HSE06 relaxation in our DFT code, 7 runs (194 to 195 atoms): 438 to 3,156 s each on 16 vCPUs (AMD EPYC, Intel Xeon).", "HSE06 single point with a search for lower states in our DFT code (195 atoms): 28 s on one H200.", "HSE06 single point with a search for lower states in our DFT code, 11 runs (194 to 196 atoms): 30 to 109 s each on one H100.", "HISS single point with a search for lower states in our DFT code, 5 runs (194 atoms): 566 to 2,465 s each on 32 vCPUs (AMD EPYC, Intel Xeon).", "HISS single point with a search for lower states in our DFT code (195 atoms): 43 s on one H200.", "TASK single point with a search for lower states in our DFT code, 6 runs (194 to 195 atoms): 116 to 3,220 s each on 16 vCPUs (AMD EPYC, Intel Xeon).", "r²SCAN relaxation in our DFT code, 43 runs (195 to 196 atoms): 9 to 54 s each on one H100.", "r²SCAN single point with a search for lower states in our DFT code, 7 runs (195 to 196 atoms): 12 to 26 s each on one H100.", "HSE06 relaxation in our DFT code, 10 runs (195 to 196 atoms): 14 to 35 s each on one H100.", "HISS single point with a search for lower states in our DFT code, 3 runs (195 atoms): 44 to 69 s each on one H100.", "TASK single point with a search for lower states in our DFT code, 3 runs (195 atoms): 12 to 41 s each on one H100."]}